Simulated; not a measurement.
{"material": "amorphous SiO₂/largely crystalline HfO₂ with an oxide layer of 50% Ga and 50% Y", "family": "dipole layers between amorphous silica and largely crystalline hafnia", "design": {"dopant": "Ga", "codopant": "Y", "share": 50}, "added_cations_1e14_per_cm2": {"Ga": 3.63, "Y": 3.63}, "method": "Learned potentials made this structure. NEP89 quenched the two films, and PET-MAD relaxed them, and then, with every mass set to 25 u, melted the middle of the stack at 5000 K, held it at 3200 K for 4.5 ps, cooled it to 1400 K in 9 ps and then to 100 K, and relaxed it. r²SCAN at 500 eV (PAW, Γ point, dipole correction) then relaxed it for up to 12 steps, towards 0.12 eV/Å. Atoms tagged 0 stayed where the potentials put them, and those tagged 2 moved as one body. The undoped stacks' and crystalline oxides' values were calculated beforehand in the DFT code, with the same PAW files. A threshold shift is the vacuum step of a blank, which is the same stack with a layer of HfO₂, less this stack's.", "check_against_measurements": "This method missed its check: for six elements, differences between mean shifts were 0.32 V off, where 0.25 was allowed and predicting no change gives 0.44. That supports a large change's direction, and not its size. The other quantities are unchecked. No measured shift was compared for Ga. Measured with Y alone, in other stacks: −0.14 V for 0.1 nm of its oxide, and −0.22 V for 0.7 nm (Zheng et al., IEEE Transactions on Electron Devices, 2022).", "limits": "There is no silicon channel, gate metal or fixed charge, and the layer was put at the interface by hand. The potentials have no explicit long-range electrostatics. PET-MAD's energies favour large dipoles more than r²SCAN's do, so it probably exaggerates differences between layers. The slab's free faces can set its gap. The melt's height is fixed by an assumed volume for each oxide, which the added thickness mostly repeats.", "note": "This is one small glass. Its step scatters from glass to glass by 0.6 to 1.2 V, depending on the layer, so only the mean of many is a prediction. A state's shares are as the DFT code divides it among the atoms, and another division would give other shares.", "zero_of_the_shifts": "The blank only adds HfO₂ to HfO₂, which should shift nothing, yet its vacuum step lies 0.26 ± 0.05 V from that of the stack with no layer, for an unknown cause. So the zero of these shifts is unsure by about that much, and those from the blank were mostly more negative than the measured ones. This layer's mean shift is negative from the blank and positive from the stack with no layer, so the calculation doesn't show which way it moves a threshold.", "threshold_shift_of_all_cells_V": {"mean": -0.249, "standard_error": 0.071, "cells": 126, "mean_from_the_stack_with_no_layer": 0.009}, "r2SCAN": {"vacuum_step_hafnia_less_silica_eV": -0.691, "slab_gap_eV": 4.095, "highest_filled_state_shares": {"O": 0.95, "Si": 0.0, "Hf": 0.05, "Y": 0.0, "Ga": 0.0}, "lowest_empty_state_shares": {"O": 0.55, "Si": 0.05, "Hf": 0.05, "Y": 0.23, "Ga": 0.13}, "threshold_shift_V": -0.48, "largest_force_left_eV_per_angstrom": 0.054, "dopants": {"Ga": {"effective_coordination_number": 3.92, "oxygen_bond_angstrom": 1.851, "share_of_its_oxygens_on_Si": 0.38, "share_of_its_oxygens_on_Hf": 0.54}, "Y": {"effective_coordination_number": 4.28, "oxygen_bond_angstrom": 2.215, "share_of_its_oxygens_on_Si": 0.75, "share_of_its_oxygens_on_Hf": 0.19}}, "Si_O_Si_bridges": 41, "oxygens_on_one_Si": 14, "O_O_bonds": 0}, "structure_from_the_learned_potentials": {"cell_angstrom": [10.5, 10.5, 29.0], "elements": "O O O O O Si Si O O O O O O O Si O O Si O O O Si Si Si Si O O Si O O O Si O Si O O O O O O O Si O O O Si O Si O O Si Si O O Si O Si O O Si Si O O O Si O Si O O Si O Si Hf Hf Hf Hf Hf O O O O Hf O O Hf O Hf Hf Hf O O O O Hf O Hf O O O O O O O O O O O O O O O Hf Hf O Hf O Hf O O O Hf O Hf O O O O Hf O Hf O Hf Hf Hf O O O O O O O O O Hf O O O O Y O O O O Ga Ga O Y Ga O Y O Y O Ga", "tags": "11101111001111100001111010001011000001101101100001000001001011000110000121212121212221212211122211122221221121121221221211112211111121221221221111111111111111111111", "positions_angstrom": [[1.62, 0.303, 13.15], [2.017, 7.429, 10.41], [2.191, 4.888, 10.181], [6.349, 4.383, 5.847], [6.855, 9.001, 9.276], [9.623, 7.987, 14.76], [2.8, 6.143, 11.104], [4.31, 6.417, 11.383], [3.03, 7.819, 6.2], [0.044, 4.913, 8.578], [10.43, 0.407, 9.916], [7.962, 3.563, 13.485], [7.979, 0.362, 10.628], [6.588, 5.181, 11.86], [2.816, 10.15, 12.338], [4.617, 9.996, 6.368], [5.6, 1.878, 5.854], [1.66, 4.864, 8.634], [2.139, 3.711, 7.602], [1.971, 5.96, 12.544], [7.236, 8.42, 11.798], [6.475, 4.058, 13.107], [2.453, 8.799, 9.548], [7.954, 4.515, 6.112], [7.036, 5.077, 10.221], [3.749, 8.804, 8.549], [10.024, 2.492, 7.533], [2.183, 3.877, 5.981], [6.579, 3.544, 9.811], [4.959, 3.397, 7.927], [9.48, 1.813, 12.11], [9.462, 3.064, 13.139], [3.728, 3.622, 5.551], [8.817, 10.15, 6.248], [9.662, 0.844, 5.516], [1.021, 2.878, 5.386], [1.15, 9.013, 8.546], [5.642, 2.767, 12.653], [6.446, 6.332, 9.332], [2.187, 6.271, 8.039], [10.3, 4.36, 12.568], [4.308, 2.135, 11.951], [5.723, 0.973, 8.326], [9.336, 8.582, 10.093], [2.589, 9.899, 10.71], [6.803, 7.678, 8.399], [1.872, 5.429, 5.572], [10.202, 9.527, 9.03], [5.679, 7.827, 7.23], [4.496, 2.133, 10.323], [5.149, 3.364, 6.299], [10.038, 2.383, 5.905], [9.385, 9.998, 7.749], [8.171, 4.303, 7.727], [5.798, 0.552, 6.744], [3.043, 3.008, 12.381], [9.48, 3.697, 8.475], [8.848, 3.365, 5.366], [10.402, 2.6, 14.368], [4.233, 8.568, 7.034], [7.81, 9.239, 10.568], [9.195, 2.788, 9.796], [7.244, 10.468, 6.364], [8.555, 5.945, 5.595], [9.135, 7.288, 6.314], [4.169, 0.572, 12.407], [5.506, 2.459, 9.123], [8.223, 7.359, 7.673], [0.26, 7.228, 6.492], [1.817, 6.752, 6.528], [8.934, 8.699, 5.513], [9.289, 1.36, 10.581], [0.983, 1.338, 23.198], [4.941, 4.954, 19.414], [3.577, 3.088, 22.113], [10.32, 8.428, 19.45], [8.826, 6.588, 22.09], [4.132, 3.135, 19.92], [2.461, 4.837, 21.818], [6.14, 9.843, 19.473], [7.706, 4.839, 21.806], [2.539, 3.023, 17.516], [4.948, 3.092, 23.587], [7.39, 10.082, 23.623], [6.242, 1.336, 23.21], [9.029, 10.154, 19.951], [3.578, 6.59, 22.111], [7.969, 3.087, 18.006], [8.824, 10.088, 22.089], [2.135, 3.086, 23.634], [1.492, 4.804, 17.52], [0.838, 6.636, 19.12], [2.683, 10.048, 15.952], [6.243, 4.838, 23.207], [10.192, 3.088, 23.565], [0.987, 4.836, 23.2], [1.038, 10.158, 19.64], [6.837, 4.502, 18.985], [2.433, 7.172, 15.37], [4.988, 1.344, 21.628], [4.988, 8.338, 21.626], [7.391, 6.588, 23.621], [2.133, 6.588, 23.627], [3.659, 10.066, 19.927], [7.707, 8.337, 21.802], [10.235, 1.341, 21.608], [4.416, 4.504, 17.425], [9.173, 3.065, 19.924], [10.235, 8.342, 21.61], [9.233, 4.828, 17.954], [3.755, 1.335, 17.973], [6.244, 8.336, 23.205], [7.871, 6.355, 18.417], [7.391, 3.089, 23.623], [0.987, 8.339, 23.198], [3.735, 6.542, 19.98], [3.576, 10.091, 22.11], [4.947, 10.091, 23.582], [9.055, 6.527, 20.049], [2.132, 10.089, 23.631], [2.427, 10.153, 18.067], [3.863, 8.484, 17.693], [4.98, 1.214, 19.522], [10.058, 9.468, 15.139], [10.194, 6.589, 23.564], [4.947, 6.59, 23.586], [1.233, 3.045, 19.367], [4.8, 8.285, 19.492], [1.021, 8.642, 17.699], [1.203, 6.742, 17.022], [8.043, 7.718, 14.451], [0.103, 4.743, 19.443], [8.824, 3.089, 22.09], [10.471, 1.386, 19.397], [2.459, 1.34, 21.815], [10.235, 4.836, 21.612], [1.221, 1.266, 17.541], [2.462, 8.342, 21.817], [4.985, 4.843, 21.627], [8.684, 8.279, 18.191], [10.191, 10.094, 23.564], [7.706, 1.338, 21.812], [3.142, 8.651, 12.99], [7.716, 10.239, 18.278], [6.74, 6.383, 16.652], [10.49, 7.537, 13.36], [7.052, 3.459, 16.351], [6.68, 1.641, 18.641], [5.748, 7.204, 12.808], [6.85, 9.561, 16.676], [2.372, 2.837, 15.596], [10.141, 6.862, 15.866], [9.086, 1.309, 17.856], [5.844, 4.777, 16.152], [6.793, 8.032, 15.769], [5.18, 8.028, 14.83], [10.148, 6.211, 11.481], [1.848, 7.538, 13.633], [5.754, 5.014, 14.236], [0.904, 0.671, 15.168], [8.613, 5.354, 10.356], [1.755, 3.81, 13.768], [6.162, 6.864, 19.314], [3.731, 8.579, 15.791]]}, "structure_after_r2SCAN": {"cell_angstrom": [10.5, 10.5, 29.0], "elements": "O O O O O Si Si O O O O O O O Si O O Si O O O Si Si Si Si O O Si O O O Si O Si O O O O O O O Si O O O Si O Si O O Si Si O O Si O Si O O Si Si O O O Si O Si O O Si O Si Hf Hf Hf Hf Hf O O O O Hf O O Hf O Hf Hf Hf O O O O Hf O Hf O O O O O O O O O O O O O O O Hf Hf O Hf O Hf O O O Hf O Hf O O O O Hf O Hf O Hf Hf Hf O O O O O O O O O Hf O O O O Y O O O O Ga Ga O Y Ga O Y O Y O Ga", "tags": "11101111001111100001111010001011000001101101100001000001001011000110000121212121212221212211122211122221221121121221221211112211111121221221221111111111111111111111", "positions_angstrom": [[1.58, 0.334, 13.004], [1.99, 7.44, 10.39], [2.186, 4.881, 10.163], [6.349, 4.383, 5.847], [6.863, 9.018, 9.247], [9.731, 7.99, 14.552], [2.821, 6.147, 11.033], [4.338, 6.459, 11.169], [3.03, 7.819, 6.2], [0.044, 4.913, 8.578], [10.45, 0.406, 9.905], [8.02, 3.645, 13.338], [8.002, 0.376, 10.611], [6.57, 5.167, 11.732], [2.824, 10.209, 12.26], [4.617, 9.996, 6.368], [5.6, 1.878, 5.854], [1.66, 4.864, 8.634], [2.139, 3.711, 7.602], [2.065, 5.973, 12.487], [7.245, 8.434, 11.744], [6.512, 4.067, 12.984], [2.45, 8.806, 9.533], [7.954, 4.515, 6.112], [7.056, 5.058, 10.134], [3.749, 8.804, 8.549], [10.024, 2.492, 7.533], [2.183, 3.877, 5.981], [6.621, 3.515, 9.751], [4.959, 3.397, 7.927], [9.537, 1.826, 12.094], [9.524, 3.13, 13.058], [3.728, 3.622, 5.551], [8.817, 10.15, 6.248], [9.662, 0.844, 5.516], [1.021, 2.878, 5.386], [1.15, 9.013, 8.546], [5.707, 2.746, 12.584], [6.445, 6.323, 9.285], [2.187, 6.271, 8.039], [10.37, 4.399, 12.447], [4.325, 2.187, 11.925], [5.723, 0.973, 8.326], [9.332, 8.58, 10.07], [2.617, 9.941, 10.642], [6.803, 7.678, 8.399], [1.872, 5.429, 5.572], [10.202, 9.527, 9.03], [5.679, 7.827, 7.23], [4.49, 2.168, 10.298], [5.149, 3.364, 6.299], [10.038, 2.383, 5.905], [9.385, 9.998, 7.749], [8.171, 4.303, 7.727], [5.798, 0.552, 6.744], [3.108, 3.122, 12.342], [9.48, 3.697, 8.475], [8.848, 3.365, 5.366], [10.44, 2.704, 14.318], [4.233, 8.568, 7.034], [7.824, 9.26, 10.536], [9.21, 2.784, 9.79], [7.244, 10.468, 6.364], [8.555, 5.945, 5.595], [9.135, 7.288, 6.314], [4.159, 0.636, 12.376], [5.514, 2.454, 9.11], [8.223, 7.359, 7.673], [0.26, 7.228, 6.492], [1.817, 6.752, 6.528], [8.934, 8.699, 5.513], [9.32, 1.362, 10.577], [1.142, 1.334, 22.844], [5.119, 4.966, 19.12], [3.736, 3.085, 21.76], [10.456, 8.43, 19.112], [8.984, 6.584, 21.736], [4.269, 3.125, 19.555], [2.62, 4.833, 21.464], [6.3, 9.844, 19.097], [7.865, 4.835, 21.452], [2.721, 3.024, 17.32], [5.107, 3.089, 23.233], [7.549, 10.079, 23.27], [6.401, 1.333, 22.856], [9.18, 10.168, 19.588], [3.737, 6.586, 21.757], [8.135, 3.093, 17.643], [8.982, 10.084, 21.735], [2.293, 3.082, 23.281], [1.62, 4.795, 17.237], [1.013, 6.64, 18.843], [2.746, 10.058, 15.671], [6.402, 4.834, 22.853], [10.351, 3.084, 23.211], [1.146, 4.832, 22.846], [1.192, 10.149, 19.355], [6.992, 4.5, 18.63], [2.611, 7.153, 15.14], [5.146, 1.341, 21.274], [5.147, 8.335, 21.273], [7.55, 6.584, 23.267], [2.292, 6.585, 23.273], [3.829, 10.054, 19.592], [7.866, 8.334, 21.449], [10.394, 1.338, 21.255], [4.513, 4.514, 17.159], [9.318, 3.059, 19.562], [10.394, 8.338, 21.256], [9.379, 4.832, 17.599], [3.927, 1.303, 17.641], [6.403, 8.332, 22.851], [8.019, 6.35, 18.085], [7.55, 3.086, 23.269], [1.145, 8.335, 22.844], [3.894, 6.547, 19.626], [3.735, 10.088, 21.756], [5.106, 10.088, 23.228], [9.219, 6.522, 19.694], [2.291, 10.085, 23.277], [2.58, 10.144, 17.79], [4.013, 8.489, 17.375], [5.16, 1.203, 19.174], [10.106, 9.475, 14.971], [10.352, 6.586, 23.211], [5.106, 6.586, 23.233], [1.386, 3.047, 19.091], [4.981, 8.278, 19.153], [1.154, 8.643, 17.407], [1.396, 6.743, 16.767], [8.178, 7.65, 14.246], [0.248, 4.746, 19.1], [8.983, 3.085, 21.736], [10.616, 1.376, 19.066], [2.618, 1.337, 21.461], [10.394, 4.833, 21.258], [1.377, 1.263, 17.308], [2.621, 8.338, 21.463], [5.144, 4.839, 21.274], [8.814, 8.278, 17.84], [10.35, 10.09, 23.21], [7.865, 1.334, 21.458], [3.196, 8.717, 12.887], [7.879, 10.264, 17.911], [6.805, 6.423, 16.393], [10.579, 7.619, 13.126], [7.136, 3.48, 16.04], [6.858, 1.648, 18.304], [5.752, 7.183, 12.629], [6.974, 9.63, 16.323], [2.503, 2.812, 15.412], [10.34, 6.845, 15.591], [9.26, 1.314, 17.462], [5.931, 4.809, 15.925], [6.905, 8.065, 15.496], [5.299, 8.078, 14.569], [10.197, 6.23, 11.337], [1.906, 7.584, 13.475], [5.758, 5.052, 14.055], [0.91, 0.712, 15.027], [8.626, 5.35, 10.273], [1.806, 3.905, 13.735], [6.342, 6.849, 19.056], [3.84, 8.635, 15.483]]}, "run_times": ["melt and quench of 2 cells with the learned potential PET-MAD, 64 runs (164 atoms): 1,965 to 5,488 s each on 4 vCPUs (AMD EPYC, Intel Xeon).", "r²SCAN relaxation, 127 runs (164 atoms): 103 to 983 s each on 16 vCPUs (AMD EPYC, Intel Xeon).", "HSE06 single point, 4 runs (164 atoms): 441 to 606 s each on 16 vCPUs (AMD EPYC)."]}